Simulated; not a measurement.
{"material": "amorphous SiO₂/largely crystalline HfO₂ with an oxide layer of 50% Pm and 50% Sm, at 10.9×10¹⁴ cations/cm²", "family": "thinner and thicker dipole layers between amorphous silica and largely crystalline hafnia", "design": {"dopant": "Pm", "codopant": "Sm", "share": 50, "cations": 12}, "added_cations_1e14_per_cm2": {"Pm": 5.44, "Sm": 5.44}, "method": "Learned potentials made this structure. NEP89 quenched the two films, and PET-MAD relaxed them, and then, with every mass set to 25 u, melted the middle of the stack at 5000 K, held it at 3200 K for 4.5 ps, cooled it to 1400 K in 9 ps and then to 100 K, and relaxed it. r²SCAN in our DFT code at 500 eV (PAW, Γ point, dipole correction) then relaxed it for up to 12 steps, towards 0.12 eV/Å. Atoms tagged 0 stayed where the potentials put them, and those tagged 2 moved as one body. The undoped stacks' and crystalline oxides' values were calculated beforehand in our DFT code, with the same PAW files. A threshold shift is the vacuum step of a blank, which is the same stack with a layer of HfO₂, less this stack's. The learned potential is poor for open 4f shells, so it melted La in place of Pm, and only the DFT relaxation tells the two apart. There Pm is trivalent, with its 4f electrons held in the core, so their levels are left out of the gap. The learned potential is poor for open 4f shells, so it melted Y in place of Sm, and only the DFT relaxation tells the two apart. There Sm is trivalent, with its 4f electrons held in the core, so their levels are left out of the gap. The blank's layer has as many cations as this one. What HSE06 adds to the blank is taken from a blank with eight. No cell was tested for whether bonds still join the silica to the hafnia.", "check_against_measurements": "At this dose the method failed its check. With La, Al and Y, mean shifts from the blank were 0.37 V off, where predicting no shift gives 0.29, though the three came out in the measured order. From the stack with no layer, which wasn't the check's zero, they were 0.20 V off. The measured values were interpolated or scaled from other doses, and the other elements and quantities are unchecked at this one. No measured shift was compared for Pm. No measured shift was compared for Sm.", "limits": "There is no silicon channel, gate metal or fixed charge, and the layer was put at the interface by hand. The potentials have no explicit long-range electrostatics. PET-MAD's energies favour large dipoles more than r²SCAN's do, so it probably exaggerates differences between layers. The slab's free faces can set its gap. The melt's height is fixed by an assumed volume for each oxide, which the added thickness mostly repeats.", "note": "This is one small glass. Its step scatters from glass to glass by 0.6 to 1.2 V, depending on the layer, so only the mean of many is a prediction. A state's shares are as our DFT code divides it among the atoms, and another division would give other shares.", "caution": "Some of these results are doubtful; see the notes after them.", "zero_of_the_shifts": "The blank only adds HfO₂ to HfO₂, which should shift nothing, yet its vacuum step lies 0.41 ± 0.05 V from that of the stack with no layer, for an unknown cause. So the zero of these shifts is unsure by about that much, and those from the blank were mostly more negative than the measured ones.", "threshold_shift_of_all_cells_V": {"mean": -0.766, "standard_error": 0.071, "cells": 128, "mean_from_the_stack_with_no_layer": -0.356}, "r2SCAN": {"vacuum_step_hafnia_less_silica_eV": -2.12, "slab_gap_eV": 3.862, "highest_filled_state_shares": {"O": 0.96, "Si": 0.02, "Hf": 0.0, "Pm": 0.0, "Sm": 0.02}, "lowest_empty_state_shares": {"O": 0.41, "Si": 0.0, "Hf": 0.59, "Pm": 0.0, "Sm": 0.0}, "threshold_shift_V": 0.173, "largest_force_left_eV_per_angstrom": 0.102, "dopants": {"Pm": {"effective_coordination_number": 5.08, "oxygen_bond_angstrom": 2.353, "share_of_its_oxygens_on_Si": 0.62, "share_of_its_oxygens_on_Hf": 0.31}, "Sm": {"effective_coordination_number": 5.6, "oxygen_bond_angstrom": 2.332, "share_of_its_oxygens_on_Si": 0.57, "share_of_its_oxygens_on_Hf": 0.4}}, "Si_O_Si_bridges": 37, "oxygens_on_one_Si": 22, "O_O_bonds": 0}, "structure_from_the_learned_potentials": {"cell_angstrom": [10.5, 10.5, 31.0], "elements": "O O O O O Si O Si O O O O Si O Si O Si O Si O O O O Si O Si Si Si O Si O O O Si O Si Si O Si Si O O Si O O Si O Si O O O O O O O Si Si O O O O Si O O O O O O Si O O Si O O O O Hf O Hf Hf Hf Hf O O O O O O O Hf O O O O O O Hf O Hf Hf O O O O O O Hf O O O O Hf O Hf O O O Hf O Hf O O O O Hf O O O O O Hf Hf Hf O O Hf Hf O O Hf O Hf Hf Hf O O O Pm O Pm Sm O Sm Pm O Sm Pm O Pm O O O O Pm Sm O Sm O O Sm O O O O", "tags": "111010001010100110011111111010010001111111010010001100111010000001000010112111222221212221211121221211112122112121212222221122122212111112112112111111111111111111111111111111", "positions_angstrom": [[0.748, 2.736, 10.188], [2.26, 7.822, 10.229], [4.139, 5.59, 12.585], [7.817, 4.798, 8.254], [9.025, 3.134, 17.859], [1.522, 1.25, 6.504], [5.402, 3.393, 7.998], [4.64, 0.647, 6.635], [3.32, 8.188, 12.584], [2.52, 8.545, 5.684], [4.269, 4.774, 10.023], [1.077, 5.396, 6.984], [4.247, 0.797, 9.645], [9.558, 6.74, 8.216], [8.636, 4.002, 7.098], [9.385, 1.109, 9.56], [1.831, 7.973, 11.827], [3.071, 0.876, 6.39], [10.462, 2.067, 8.857], [5.259, 1.037, 13.48], [2.134, 3.134, 17.118], [7.613, 6.854, 9.955], [2.153, 1.163, 11.999], [7.278, 6.948, 11.542], [8.234, 8.082, 12.229], [2.343, 6.405, 16.449], [5.452, 1.467, 15.074], [1.106, 8.886, 6.401], [6.521, 2.671, 15.036], [4.436, 5.568, 6.002], [0.708, 10.421, 5.941], [2.544, 3.769, 11.748], [4.964, 9.688, 6.001], [10.241, 6.297, 6.796], [1.336, 2.779, 5.898], [5.803, 1.728, 12.103], [4.069, 4.337, 11.541], [0.759, 9.161, 12.131], [2.138, 2.327, 10.959], [2.424, 2.113, 15.875], [1.248, 6.646, 12.571], [9.37, 4.938, 10.291], [2.011, 4.146, 6.53], [4.077, 2.177, 15.713], [1.316, 8.785, 8.028], [4.153, 4.334, 8.482], [5.71, 7.466, 11.552], [5.995, 3.208, 6.473], [0.04, 7.7, 6.018], [4.352, 5.691, 7.623], [1.013, 5.798, 15.724], [5.728, 0.08, 15.889], [7.597, 3.036, 6.368], [9.241, 5.176, 6.129], [3.14, 10.134, 9.655], [4.605, 7.218, 12.693], [7.415, 3.176, 18.041], [9.753, 3.099, 7.839], [2.244, 5.927, 18.034], [5.626, 4.54, 5.608], [3.855, 8.33, 7.923], [4.02, 8.399, 6.293], [4.667, 7.1, 5.557], [5.421, 1.825, 5.869], [1.115, 1.322, 8.049], [5.32, 0.768, 10.86], [2.792, 3.655, 7.884], [5.012, 0.698, 8.219], [2.661, 8.774, 8.945], [3.067, 4.83, 5.488], [3.391, 2.167, 9.9], [8.626, 5.834, 9.184], [4.092, 0.374, 19.88], [5.807, 3.079, 21.663], [2.324, 2.079, 25.51], [5.851, 8.382, 21.513], [4.063, 9.446, 21.368], [9.457, 6.408, 18.025], [7.574, 8.477, 25.083], [2.322, 5.89, 23.988], [0.573, 8.478, 25.086], [0.574, 3.226, 25.085], [7.574, 7.004, 23.695], [9.368, 0.323, 21.715], [0.573, 9.728, 23.501], [3.993, 8.046, 19.792], [0.574, 1.755, 23.696], [5.824, 7.332, 25.509], [0.574, 4.478, 23.503], [5.789, 6.926, 20.062], [9.321, 9.771, 25.456], [7.378, 0.365, 19.819], [2.349, 3.058, 21.678], [7.596, 8.159, 19.603], [9.322, 2.079, 25.509], [7.557, 5.684, 19.855], [4.074, 8.476, 25.086], [7.572, 1.754, 23.695], [5.766, 1.644, 20.208], [5.823, 5.89, 23.987], [9.879, 1.316, 12.688], [0.895, 0.262, 19.746], [5.811, 5.645, 21.808], [9.335, 8.336, 21.524], [2.323, 7.33, 25.512], [0.505, 5.486, 19.923], [5.822, 0.641, 23.985], [9.323, 7.33, 25.511], [5.81, 0.382, 21.845], [0.625, 8.05, 19.686], [4.071, 4.476, 23.504], [0.587, 9.472, 21.336], [7.573, 9.727, 23.499], [2.322, 6.85, 20.123], [4.071, 9.726, 23.502], [2.343, 5.626, 21.791], [2.321, 9.772, 25.46], [2.322, 0.641, 23.986], [0.574, 7.005, 23.696], [9.323, 0.642, 23.984], [5.823, 2.081, 25.51], [5.822, 4.522, 25.462], [9.345, 0.23, 17.805], [0.838, 2.914, 19.63], [7.573, 3.226, 25.086], [4.073, 1.754, 23.696], [5.605, 6.712, 17.956], [4.073, 7.003, 23.699], [7.571, 4.477, 23.502], [2.32, 4.521, 25.462], [7.586, 4.307, 21.393], [9.323, 5.891, 23.986], [7.617, 9.503, 21.337], [2.549, 8.003, 16.448], [9.298, 3.132, 21.371], [2.394, 1.62, 20.236], [4.091, 4.222, 21.444], [9.323, 4.52, 25.459], [2.348, 0.373, 21.855], [7.597, 6.5, 17.317], [5.824, 9.772, 25.459], [0.544, 4.135, 21.414], [9.337, 6.87, 20.1], [4.073, 3.226, 25.087], [7.279, 3.115, 19.701], [10.436, 9.103, 14.961], [7.411, 5.539, 12.383], [4.91, 8.31, 16.095], [7.954, 6.055, 15.415], [6.38, 4.836, 14.356], [0.376, 4.473, 17.878], [4.12, 5.5, 19.877], [9.139, 3.477, 11.825], [8.916, 10.385, 11.379], [1.743, 2.63, 14.502], [1.017, 0.392, 13.68], [0.582, 9.42, 17.119], [9.292, 5.638, 21.83], [4.291, 4.346, 17.756], [7.382, 1.933, 11.949], [5.142, 3.261, 12.088], [4.068, 2.877, 19.723], [6.75, 4.466, 17.319], [9.668, 7.163, 13.914], [1.555, 4.707, 13.746], [7.229, 8.356, 16.685], [9.502, 1.533, 19.701], [10.03, 4.589, 13.398], [3.668, 5.657, 15.829], [7.329, 10.307, 17.611], [5.327, 7.254, 14.132], [1.893, 0.58, 16.008], [2.299, 8.332, 21.604], [6.391, 1.901, 17.879]]}, "structure_after_r2SCAN": {"cell_angstrom": [10.5, 10.5, 31.0], "elements": "O O O O O Si O Si O O O O Si O Si O Si O Si O O O O Si O Si Si Si O Si O O O Si O Si Si O Si Si O O Si O O Si O Si O O O O O O O Si Si O O O O Si O O O O O O Si O O Si O O O O Hf O Hf Hf Hf Hf O O O O O O O Hf O O O O O O Hf O Hf Hf O O O O O O Hf O O O O Hf O Hf O O O Hf O Hf O O O O Hf O O O O O Hf Hf Hf O O Hf Hf O O Hf O Hf Hf Hf O O O Pm O Pm Sm O Sm Pm O Sm Pm O Pm O O O O Pm Sm O Sm O O Sm O O O O", "tags": "111010001010100110011111111010010001111111010010001100111010000001000010112111222221212221211121221211112122112121212222221122122212111112112112111111111111111111111111111111", "positions_angstrom": [[0.769, 2.778, 10.149], [2.268, 7.817, 10.209], [4.172, 5.669, 12.52], [7.817, 4.798, 8.254], [8.889, 3.592, 17.406], [1.522, 1.25, 6.504], [5.402, 3.393, 7.998], [4.64, 0.647, 6.635], [3.3, 8.272, 12.539], [2.52, 8.545, 5.684], [4.307, 4.857, 9.987], [1.077, 5.396, 6.984], [4.217, 0.815, 9.618], [9.558, 6.74, 8.216], [8.636, 4.002, 7.098], [9.402, 1.104, 9.564], [1.802, 8.095, 11.762], [3.071, 0.876, 6.39], [10.462, 2.067, 8.857], [5.123, 1.199, 13.422], [2.186, 3.504, 16.987], [7.606, 6.879, 9.907], [2.249, 1.235, 11.931], [7.277, 7.055, 11.478], [8.254, 8.179, 12.154], [2.318, 6.823, 16.121], [5.421, 1.752, 14.949], [1.106, 8.886, 6.401], [6.562, 2.878, 14.808], [4.436, 5.568, 6.002], [0.708, 10.421, 5.941], [2.606, 3.827, 11.682], [4.964, 9.688, 6.001], [10.241, 6.297, 6.796], [1.336, 2.779, 5.898], [5.786, 1.754, 12.04], [4.132, 4.392, 11.488], [0.74, 9.299, 11.992], [2.17, 2.392, 10.89], [2.474, 2.379, 15.832], [1.168, 6.812, 12.51], [9.395, 4.98, 10.289], [2.011, 4.146, 6.53], [4.111, 2.552, 15.6], [1.316, 8.785, 8.028], [4.153, 4.334, 8.482], [5.704, 7.581, 11.463], [5.995, 3.208, 6.473], [0.04, 7.7, 6.018], [4.352, 5.691, 7.623], [0.91, 6.252, 15.522], [5.633, 0.36, 15.77], [7.597, 3.036, 6.368], [9.241, 5.176, 6.129], [3.106, 10.154, 9.64], [4.601, 7.313, 12.597], [7.287, 3.57, 17.631], [9.753, 3.099, 7.839], [2.272, 6.406, 17.725], [5.626, 4.54, 5.608], [3.855, 8.33, 7.923], [4.02, 8.399, 6.293], [4.667, 7.1, 5.557], [5.421, 1.825, 5.869], [1.115, 1.322, 8.049], [5.264, 0.78, 10.844], [2.792, 3.655, 7.884], [5.012, 0.698, 8.219], [2.661, 8.774, 8.945], [3.067, 4.83, 5.488], [3.415, 2.224, 9.825], [8.626, 5.834, 9.184], [4.08, 0.872, 19.499], [5.803, 3.578, 21.298], [2.312, 2.589, 25.126], [5.829, 8.879, 21.147], [4.045, 9.964, 20.99], [9.43, 6.975, 17.661], [7.562, 8.986, 24.699], [2.311, 6.4, 23.604], [0.562, 8.987, 24.702], [0.562, 3.736, 24.701], [7.562, 7.513, 23.311], [9.383, 0.828, 21.376], [0.561, 10.238, 23.117], [3.975, 8.554, 19.431], [0.563, 2.265, 23.311], [5.813, 7.841, 25.125], [0.562, 4.988, 23.119], [5.745, 7.431, 19.688], [9.31, 10.28, 25.072], [7.382, 0.866, 19.542], [2.343, 3.556, 21.299], [7.526, 8.706, 19.204], [9.311, 2.589, 25.125], [7.536, 6.199, 19.406], [4.063, 8.986, 24.702], [7.561, 2.264, 23.311], [5.75, 2.134, 19.826], [5.811, 6.4, 23.603], [9.912, 1.427, 12.657], [0.93, 0.743, 19.367], [5.814, 6.158, 21.42], [9.326, 8.857, 21.103], [2.312, 7.84, 25.127], [0.468, 6.012, 19.567], [5.811, 1.151, 23.601], [9.312, 7.839, 25.127], [5.769, 0.88, 21.48], [0.632, 8.561, 19.277], [4.06, 4.986, 23.12], [0.586, 9.992, 20.96], [7.561, 10.237, 23.115], [2.313, 7.344, 19.766], [4.06, 10.236, 23.118], [2.322, 6.122, 21.422], [2.309, 10.281, 25.075], [2.311, 1.151, 23.602], [0.562, 7.514, 23.312], [9.312, 1.151, 23.6], [5.812, 2.59, 25.126], [5.811, 5.032, 25.077], [9.4, 0.538, 17.488], [0.8, 3.432, 19.307], [7.562, 3.736, 24.702], [4.062, 2.264, 23.312], [5.517, 7.166, 17.581], [4.061, 7.513, 23.315], [7.56, 4.987, 23.118], [2.309, 5.031, 25.078], [7.555, 4.821, 20.991], [9.312, 6.4, 23.602], [7.59, 9.995, 20.996], [2.624, 8.393, 16.071], [9.252, 3.675, 21.008], [2.383, 2.137, 19.829], [4.082, 4.701, 21.076], [9.311, 5.029, 25.075], [2.34, 0.891, 21.47], [7.549, 6.837, 16.994], [5.812, 10.282, 25.074], [0.524, 4.639, 21.04], [9.324, 7.381, 19.711], [4.062, 3.736, 24.703], [7.212, 3.64, 19.298], [10.467, 9.23, 14.908], [7.364, 5.642, 12.318], [4.93, 8.672, 15.775], [8.035, 6.218, 15.192], [6.372, 5.064, 14.246], [0.28, 4.95, 17.474], [4.102, 6.001, 19.532], [9.092, 3.549, 11.909], [8.963, 10.455, 11.382], [1.72, 2.755, 14.46], [1.079, 0.51, 13.661], [0.65, 9.72, 16.979], [9.242, 6.173, 21.443], [4.172, 4.849, 17.478], [7.376, 1.785, 11.922], [5.25, 3.343, 11.983], [4.066, 3.389, 19.356], [6.517, 4.828, 16.933], [9.721, 7.308, 13.827], [1.688, 4.895, 13.673], [7.215, 8.613, 16.237], [9.468, 2.01, 19.295], [10.067, 4.77, 13.436], [3.471, 5.859, 15.469], [7.348, 10.526, 17.366], [5.349, 7.362, 14.027], [2.02, 0.854, 16.137], [2.276, 8.834, 21.234], [6.348, 2.24, 17.589]]}, "notes_on_the_results": {"known_limit": "Where our DFT code holds a lanthanide's 4f shell in the core, it uses pslibrary's PAW files with an added f projector. That projector was set by agreement with VASP, so a repeat in VASP isn't wholly independent. "}, "run_times": ["melt and quench of 2 cells with the learned potential PET-MAD, 64 runs (174 atoms): 3,325 to 5,804 s each on 4 vCPUs (AMD EPYC, Intel Xeon).", "r²SCAN relaxation in our DFT code, 128 runs (174 atoms): 193 to 1,130 s each on 16 vCPUs (AMD EPYC, Intel Xeon).", "HSE06 single point in our DFT code, 4 runs (174 atoms): 570 to 1,102 s each on 16 vCPUs (AMD EPYC, Intel Xeon)."]}